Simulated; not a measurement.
{"formula": "Sc4Ru2PdSn", "space_group": "R-3m", "property": "orbital make-up of the electronic states", "method": {"name": "r²SCAN, with Löwdin's projections of the states", "program": "our DFT code", "known_error": "In our tests on 61 crystals, our DFT code and VASP agreed within 0.05 eV on a centre and 1 point on a share nine times in ten, but another choice of orbitals often changes a share by 10 to 60% of itself, and typically moves a centre by 0.1 eV, or by 0.3 for an early metal's d and 0.7 for a metal's p."}, "notes": ["Our DFT code projects the states on free atoms' orbitals, made orthogonal by Löwdin's method, and our own script averages over energy, so counts and shares are approximate.", "A shell's centre is the mean energy of the middle 80% of its filled states, over all its element's atoms, and its marks are the means around their 10% and 90% points. Its count includes its share of the bonds, so a formally empty shell has one too.", "Energies are from the Fermi level, and states are counted down to −12 eV, or −17 for Sc 3d, Sn 5s and Sn 5p. A shell may have gaps between its marks, so its centre is a mean and needn't be a level. Weight in a distant band can pull a mark far out, and the centre too.", "Densities of states are of both spins, and are converged to about 5%, except beside narrow peaks and in dips. Those at the Fermi level are averaged over about 0.1 eV, so beside a steep edge they take in its tail.", "The rest of the states lies in shells that aren't named, such as most elements' outer s, or in no orbital, as between the atoms. Most metals' empty p shells aren't projected on, so their neighbours' counts and shares take in part of that weight.", "The d shell of Sc is wide enough to take in part of the neighbours' states, so its weight in the filled states and at the Fermi level can be too high.", "These states are calculated without spin–orbit coupling, which would split Sn 5p."], "structure": {"cell": {"a": 4.66, "c": 22.977}, "sites": [["Sc", "6c", 0, 0, 0.1191], ["Sc", "6c", 0, 0, 0.3707], ["Ru", "6c", 0, 0, 0.249], ["Pd", "3a", 0, 0, 0], ["Sn", "3b", 0, 0, 0.5]], "relaxed_in": "r²SCAN", "starting_structure": "a calculated one from the Alexandria database"}, "values": {"filled_shells": {"Sc 3d": {"electrons_per_atom": 1.8, "centre_eV": -2.28, "lower_mark_eV": -4.4, "upper_mark_eV": -0.6}, "Ru 4d": {"electrons_per_atom": 7.5, "centre_eV": -2.09, "lower_mark_eV": -3.5, "upper_mark_eV": -1.2}, "Pd 4d": {"electrons_per_atom": 9.2, "centre_eV": -3.94, "lower_mark_eV": -4.4, "upper_mark_eV": -2.6}, "Sn 5s": {"electrons_per_atom": 1.4, "centre_eV": -8.35, "lower_mark_eV": -9.0, "upper_mark_eV": -4.7}, "Sn 5p": {"electrons_per_atom": 3.2, "centre_eV": -3.16, "lower_mark_eV": -4.8, "upper_mark_eV": -0.9}}, "states_at_the_fermi_level_per_eV_per_atom": 0.51, "mean_states_per_eV_per_atom_in_ranges_from_the_fermi_level": {"−1.5 to 0 eV": 0.51, "−0.3 to 0 eV": 0.39, "0 to 0.3 eV": 0.58, "0 to 1.5 eV": 0.77}, "shares_at_the_fermi_level_percent": {"Ru 4d": 35, "Sc 3d": 31, "Pd 4d": 8, "Sn 5p": 8, "Sn 5s": 2, "the rest": 15}, "states_at_the_fermi_level_per_eV_per_atom_of_its_element": {"Sc 3d": 0.32, "Ru 4d": 0.72, "Pd 4d": 0.34, "Sn 5s": 0.097, "Sn 5p": 0.32}}, "ground_state": {"method": "r²SCAN", "program": "our DFT code", "energy_above_hull_meV_per_atom": 86, "magnetic_order": "none"}, "notes_on_the_results": {"notes": ["Within 1.5 eV of the Fermi level the density of states, per eV and atom and averaged over about 0.1 eV, is highest (1.36) at the upper end of that range. Within 1.5 eV of the Fermi level it is lowest (0.33) at −1.00 eV."]}, "run_times": {"this_property": ["Our DFT code, r²SCAN single point with density of states (8 atoms, 9×9×9 k-mesh, 17×17×17 k-mesh for the density of states): 26 s on 16 vCPUs (AMD EPYC)."]}}